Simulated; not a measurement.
{"formula": "La4YTe7", "space_group": "Cm", "property": "plasma frequency and Fermi velocity", "method": {"name": "r²SCAN+rVV10", "program": "The DFT code and BoltzTraP2 26.3.1", "known_error": "In our tests on 28 metals, its plasma frequencies missed the measured ones by 13% in the median and were mostly too high, most of all in the magnets Fe and FeSn, at 1.7 and 2.6 times the measured."}, "notes": ["BoltzTraP2 interpolated the bands from 414 irreducible k-points. The sums over the Fermi surface are at 300 K, without spin–orbit coupling. The plasma frequency is Drude's, unscreened. All electrons are taken to have one mean free path λ, which isn't calculated. Correlations that make electrons heavier are left out."], "values": {"plasma_frequency_eV": 1.67, "rms_fermi_velocity_1e5_m_per_s": 4.76, "resistivity_times_mean_free_path_1e-16_ohm_m2": 85.4, "lowest_plasma_frequency_eV": 0.79, "highest_plasma_frequency_eV": 2.5, "resistivity_times_mean_free_path_along_best_axis_1e-16_ohm_m2": 39.3, "resistivity_times_mean_free_path_along_worst_axis_1e-16_ohm_m2": 338}, "structure": {"cell": {"a": 14.824, "b": 4.414, "c": 13.435, "beta": 105.02}, "sites": [["La", "2a", 0, 0, 0], ["La", "2a", 0.111, 0, 0.4336], ["La", "2a", 0.3032, 0, 0.2003], ["La", "2a", 0.6992, 0, 0.8126], ["Y", "2a", 0.8816, 0, 0.5787], ["Te", "2a", 0.0342, 0, 0.7782], ["Te", "2a", 0.2668, 0, 0.6548], ["Te", "2a", 0.3379, 0, 0.9551], ["Te", "2a", 0.4854, 0, 0.4998], ["Te", "2a", 0.6618, 0, 0.0557], ["Te", "2a", 0.7396, 0, 0.36], ["Te", "2a", 0.9635, 0, 0.2197]], "relaxed_in": "r²SCAN+rVV10", "starting_structure": "a calculated one from the Alexandria database"}, "ground_state": {"method": "r²SCAN+rVV10", "program": "dft", "energy_above_hull_meV_per_atom": 31, "magnetic_order": "none"}, "notes_on_the_results": {"notes": ["The plasma frequency is 2.50 eV along b, 1.23 at 12° from a and 0.79 at 12° from the normal to the ab plane, with a root mean square of 1.67. On their own k-mesh, these sums have 0.17 states per eV and atom at the Fermi level.", "The resistivity times λ is 39.3 × 10⁻¹⁶ Ω m² along b, 148 at 9° from a and 338 at 9° from the normal to the ab plane, with a harmonic mean of 85.4.", "The remaining notes are on the crystal's structure and ground state.", "The ground state's Fermi level lies about 0.8 eV above a gap of about 0.5 eV, with 1 electron between them for every 12 atoms."]}, "run_times": {"this_property": ["r²SCAN+rVV10 single point with band energies, 5 runs (12 atoms, 120 k-points): from 29 s (bands at 64 k-points) to 1.7 min (bands at 320 k-points) on 16 vCPUs (AMD EPYC), summing to 5.7 min.", "BoltzTraP2, band interpolation and Boltzmann transport, 3 runs (12 atoms, 3 bands): from 3 s (64 irreducible k-points) to 5 s (414 irreducible k-points) on 4 vCPUs (Intel Xeon), summing to 11 s.", "Together these used 92 vCPU-minutes."]}}